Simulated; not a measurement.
{"formula": "ScCoGe2", "space_group": "Pbam", "property": "relaxed structure and formation energy", "method": {"name": "r²SCAN", "program": "dft", "known_error": "On magnetic metals in our tests, it missed measured formation enthalpies by 0.08 eV per atom and volumes by 2% on average. Its competing phases and elements may have used any of our builds. Put on one zero, their energies agreed within 0.13 meV per atom in nine of ten, but about one magnetic run in fifty ended in another state."}, "notes": ["A learned potential took the relaxation's first steps, and DFT finished it. No distortion of lower symmetry was looked for, except any that an order of spins or orbitals brings, so the crystal may be unstable against one.", "The hull is built from a list of measured and predicted phases of these elements, in the same method. Most of those were relaxed by a learned potential and then loosely by DFT, which in a few left the potential's cell as it was.", "In our tests the cohesive energies of 22 transition metals missed by 0.4 eV per atom on average, and a compound carries its elements' errors in proportion.", "The states at the Fermi level are averaged over about 0.1 eV.", "A label such as Sc1 counts that element's sites, in the structure's order.", "The formation energy is relative to hcp Sc (ferromagnetic in r²SCAN, unlike the real metal; the moments lower that metal by about 40 meV per Sc atom), ferromagnetic fcc Co (lower in r²SCAN than its usual form) and diamond Ge.", "r²SCAN puts the magnetic metals Cr, Fe and Co too low in energy beside many of their compounds, so one that has been made can seem unstable, most of all where that element is among its competing phases. In our tests, the formation energies of CoSb, Co₂P, Zr₂Co, HfCo₂, FeGe, FeSi and Cr₃Si lay about 0.1 to 0.2 eV per atom above measured ones, but those of Pt's alloys with Cr or Fe (CrPt₃, FePt, FePt₃ and Fe₃Pt) lay about as far below.", "r²SCAN can give a metal moments that are too large, or that the real one lacks, and can choose the wrong order."], "caution": "Some of these results are doubtful; see the notes after them.", "values": {"formation_energy_eV_per_atom": -0.523, "energy_above_hull_meV_per_atom": 6, "cohesive_energy_eV_per_atom": 4.65, "band_gap_eV": 0.0, "states_at_fermi_level_per_eV_per_atom": 0.37, "unenhanced_sommerfeld_coefficient_mJ_per_K2_per_mol_of_atoms": 0.88, "density_g_per_cm3": 6.79, "volume_Å3_per_atom": 15.24, "magnetic_order": "ferrimagnetic", "kind_of_order_is_decided_in_this_method": false, "net_moment_μB_per_formula_unit": 0.19, "dimensions_of_bonding": 3, "is_polar": false, "nearest_neighbours_Å": {"Co–Ge": 2.36, "Sc–Ge": 2.7}, "neighbours": {"Sc1": "7 Ge at 2.72 to 2.93 Å, 6 Co (2 at 3.07, 2 at 3.08 and 2 at 3.17 Å) and 4 Sc at 3.33 Å", "Sc2": "8 Ge at 2.70 to 2.95 Å, 4 Co at 3.00 to 3.13 Å and 3 Sc (2 at 3.33 and 1 at 3.36 Å)", "Co1": "6 Ge (2 at 2.45, 2 at 2.48 and 2 at 2.49 Å), 2 Co at 2.70 Å and 4 Sc (2 at 3.03 and 2 at 3.07 Å) [distorted icosahedron]", "Co2": "6 Ge at 2.36 to 2.57 Å, 1 Co at 2.70 Å and 5 Sc at 3.00 to 3.17 Å [distorted icosahedron]", "Ge1": "2 Co at 2.40 Å, 2 Ge at 2.55 and 2.90 Å and 6 Sc at 2.76 to 2.84 Å", "Ge2": "4 Co (2 at 2.49 and 2 at 2.55 Å), 5 Sc at 2.70 to 2.93 Å and 1 Ge at 2.90 Å", "Ge3": "2 Co at 2.36 Å, 1 Ge at 2.54 Å and 4 Sc (2 at 2.93 and 2 at 2.95 Å)", "Ge4": "4 Co (2 at 2.48 and 2 at 2.57 Å), 2 Sc at 2.80 Å and 6 Ge at 2.94 to 3.04 Å", "Ge5": "3 Co (1 at 2.45, 1 at 2.50 and 1 at 2.52 Å), 1 Ge at 2.47 Å and 3 Sc (1 at 2.72, 1 at 2.85 and 1 at 2.90 Å)"}, "lowest_mixture_of_other_formulas": [{"formula": "Sc4Co4Ge7", "space_group": "I4/mmm", "share_of_atoms": 0.938, "formation_energy_eV_per_atom": -0.565, "structure_is_from": "the Materials Project"}, {"formula": "Ge", "share_of_atoms": 0.062}], "energy_above_that_mixture_meV_per_atom": 6}, "measured": ["Measured at an unlisted temperature: a = 9.186 Å, b = 10.102 Å and c = 7.958 Å (Zeitschrift für Kristallographie 211, 117, 1996; COD 8104170). The relaxed volume is 0.9% smaller. In the measured cell, the relaxed fractional coordinates put every atom within 0.05 Å of its measured place.", "Measured: volume 15.38 Å³/atom (diffraction)."], "structure": {"cell": {"a": 9.179, "b": 10.082, "c": 7.907}, "sites": [["Sc", "4g", 0.1652, 0.1794, 0], ["Sc", "8i", 0.1747, 0.4508, 0.2405], ["Co", "4e", 0, 0, 0.2477], ["Co", "8i", 0.0894, 0.7448, 0.2527], ["Ge", "4g", 0.0402, 0.6213, 0], ["Ge", "4g", 0.1249, 0.8988, 0], ["Ge", "4h", 0.0433, 0.6199, 0.5], ["Ge", "4h", 0.1236, 0.9072, 0.5], ["Ge", "8i", 0.1576, 0.1804, 0.3436]], "relaxed_in": "r²SCAN", "before_relaxation": {"source": "a measured one from the Crystallography Open Database", "space_group": "Pbam", "cell": {"a": 9.186, "b": 10.102, "c": 7.958}, "sites": [["Sc", "4g", 0.1648, 0.1787, 0], ["Sc", "8i", 0.1735, 0.4513, 0.2393], ["Co", "4e", 0, 0, 0.2458], ["Co", "8i", 0.089, 0.7445, 0.2534], ["Ge", "4g", 0.0402, 0.6222, 0], ["Ge", "4g", 0.1269, 0.8962, 0], ["Ge", "4h", 0.0409, 0.6213, 0.5], ["Ge", "4h", 0.1273, 0.9046, 0.5], ["Ge", "8i", 0.1596, 0.1804, 0.3446]]}}, "notes_on_the_results": {"notes": ["Another order lies about as low in the rougher runs, and the net moment is small, so the kind of order isn't decided.", "Learned potentials relaxed some other structures of this formula and put them higher, and DFT didn't calculate them. The nearest is in space group Cmcm, and is estimated to lie about 65 meV per atom higher.", "The relaxed crystal is itself among the listed phases, one from the Materials Project, and the Materials Project or the COD lists a sample in its space group.", "In its magnetic order, a distortion shifts atoms by up to 0.01 Å, which is averaged out in the structure that is given."]}, "run_times": {"relaxation_and_ground_state": ["The learned potential PET-OMat, first guess at the structure, which DFT may not use (48 atoms): 10 s on 4 vCPUs (AMD EPYC).", "r²SCAN single point, 61 runs: from 21 s (48 atoms, 72 k-points, light settings) to 23 min (48 atoms, 72 k-points, spin-polarised, light settings) on 16 vCPUs (AMD EPYC), summing to 3.6 h.", "r²SCAN relaxation, 8 runs (48 atoms): from 66 s (54 k-points, 6 steps) to 29 min (54 k-points, spin-polarised, 8 steps) on 16 vCPUs (AMD EPYC), summing to 57 min.", "r²SCAN single point, 4 runs (48 atoms, 72 k-points, spin-polarised, light settings): 12 to 63 min each on 16 vCPUs (AMD EPYC), summing to 2.0 h.", "r²SCAN single point, 3 runs (48 atoms, 72 k-points, spin-polarised, light settings): 18 to 36 min each on 32 vCPUs (Intel Xeon), summing to 85 min.", "r²SCAN single point, with its SCF unconverged, 3 runs (48 atoms, 72 k-points, spin-polarised, light settings): 38 to 50 min each on 16 vCPUs (AMD EPYC), summing to 2.3 h.", "r²SCAN single point with band energies (48 atoms, 120 k-points, bands at 129 k-points, spin-polarised): 6.9 min on 16 vCPUs (AMD EPYC).", "Together these used 188 vCPU-hours."]}}